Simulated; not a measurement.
{"formula": "Np2C3", "space_group": "I-43d", "property": "orbital make-up of the electronic states", "method": {"name": "r²SCAN, with Löwdin's projections of the states", "program": "our DFT code", "known_error": "In our tests on 61 crystals, our DFT code and VASP agreed within 0.05 eV on a centre and 1 point on a share nine times in ten, but another choice of orbitals often changes a share by 10 to 60% of itself, and typically moves a centre by 0.1 eV, or by 0.3 for an early metal's d and 0.7 for a metal's p."}, "notes": ["Our DFT code projects the states on free atoms' orbitals, made orthogonal by Löwdin's method, and our own script averages over energy, so counts and shares are approximate.", "A shell's centre is the mean energy of the middle 80% of its filled states, over all its element's atoms, and its marks are the means around their 10% and 90% points. Its count includes its share of the bonds, so a formally empty shell has one too.", "Energies are from the Fermi level, and states are counted down to −12 eV, or −17 for Np 6d and C 2p. A shell may have gaps between its marks, so its centre is a mean and needn't be a level. Weight in a distant band can pull a mark far out, and the centre too.", "In reality the 5f states of Np are much changed by spin–orbit coupling and by correlation, which are left out, so their figures are only a rough guide.", "Densities of states are of both spins, and are converged to about 5%, except beside narrow peaks and in dips. Those at the Fermi level are averaged over about 0.1 eV, so beside a steep edge they take in its tail.", "The rest of the states lies in shells that aren't named, such as most elements' outer s, or in no orbital, as between the atoms. Most metals' empty p shells aren't projected on, so their neighbours' counts and shares take in part of that weight.", "The d shell of Np is wide enough to take in part of the neighbours' states, so its weight in the filled states and at the Fermi level can be too high.", "The remaining notes are on the crystal's structure and ground state.", "A partly filled 5f shell has several states in r²SCAN, and a calculation can end in one that is up to 0.1 eV per atom above the lowest, with another gap and another ranking of the magnetic orders. In our tests, r²SCAN's volumes for metals with moments on uranium, plutonium or americium ran from 6% too small to 15% too large.", "The ground state's moments on neptunium are the spins alone, without the orbital moments that spin–orbit coupling brings. The real moments on neptunium, and their order, may be quite different, and in many such metals they vanish.", "DFT can miss strong correlation in the 5f bands of neptunium, so the real states at the Fermi level may be quite different.", "r²SCAN can give a metal moments that are too large, or that the real one lacks, and can choose the wrong order."], "caution": "The crystal's structure or ground state is in some doubt; see the notes after the results.", "values": {"filled_shells": {"Np 6d": {"electrons_per_atom": 2.2, "centre_eV": -3.59, "lower_mark_eV": -9.7, "upper_mark_eV": -0.5}, "Np 5f": {"electrons_per_atom": 4.0, "centre_eV": -0.94, "lower_mark_eV": -2.4, "upper_mark_eV": -0.4}, "C 2p": {"electrons_per_atom": 2.9, "centre_eV": -4.28, "lower_mark_eV": -9.1, "upper_mark_eV": -1.2}}, "states_at_the_fermi_level_per_eV_per_atom": 0.42, "mean_states_per_eV_per_atom_in_ranges_from_the_fermi_level": {"−1.5 to 0 eV": 1.31, "−0.3 to 0 eV": 0.63, "0 to 0.3 eV": 0.59, "0 to 1.5 eV": 0.94}, "shares_at_the_fermi_level_percent": {"Np 5f": 57, "Np 6d": 23, "C 2p": 17, "the rest": 4}, "states_at_the_fermi_level_per_eV_per_atom_of_its_element": {"Np 6d": 0.24, "Np 5f": 0.6, "C 2p": 0.12}}, "structure": {"cell": {"a": 8.235}, "sites": [["Np", "16c", 0.0481, 0.0481, 0.0481], ["C", "24d", 0.291, 0, 0.25]], "relaxed_in": "r²SCAN", "starting_structure": "a calculated one from the Materials Project"}, "ground_state": {"method": "r²SCAN", "program": "our DFT code", "energy_above_hull_meV_per_atom": 0, "magnetic_order": "antiferromagnetic"}, "notes_on_the_results": {"notes": ["Within 1.5 eV of the Fermi level the density of states, per eV and atom and averaged over about 0.1 eV, is highest (2.14) at −1.00 eV. It stays above half of that from −1.38 to −0.48 eV. Within 1.5 eV of the Fermi level it is lowest (0.34) at the lower end of that range.", "The remaining notes are on the crystal's structure and ground state.", "In its magnetic order, a distortion strains the crystal by up to 0.8% and shifts atoms by up to 0.03 Å, which is averaged out in the structure that is given."]}, "run_times": {"this_property": ["Our DFT code, r²SCAN single point with density of states (20 atoms, 6×6×6 k-mesh, 12×12×12 k-mesh for the density of states, spin-polarised): 14 min on 16 vCPUs (AMD EPYC)."]}}